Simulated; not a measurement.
{"formula": "NaSrLaH6", "space_group": "P3", "property": "Bader charges", "method": {"name": "r²SCAN, with Bader's analysis of the density", "program": "our DFT code", "known_error": "In our tests on over 100 crystals, our DFT code's and VASP's mean charges of an element differed by 0.01 e in the median, and by about 0.3 e at most, in perchlorates, where our DFT code's match a calculation with all the electrons."}, "notes": ["A Bader charge is not an oxidation state: in a salt it's usually smaller, and in an alloy it also counts how the atoms share the space.", "Our own script averages the atoms' charges, and gives any maximum of the density on a bond between two like atoms of a non-metal or metalloid to those atoms.", "The remaining notes are on the crystal's structure and ground state.", "The gap in r²SCAN is typically 20 to 30% too narrow, by our tests."], "values": {"mean_charges_e": {"Na": 0.85, "Sr": 1.49, "La": 1.85, "H": -0.7}, "mean_basin_volumes_Å3": {"Na": 10.2, "Sr": 18.7, "La": 21.3, "H": 12.5}}, "structure": {"cell": {"a": 6.122, "c": 3.852}, "sites": [["Na", "1a", 0, 0, 0], ["Sr", "1b", "1/3", "2/3", 0.1914], ["La", "1c", "2/3", "1/3", 0.6748], ["H", "3d", 0.0752, 0.7002, 0.6902], ["H", "3d", 0.4103, 0.1057, 0.1724]], "relaxed_in": "r²SCAN", "starting_structure": "a calculated one, made by putting other elements into a structure from the Materials Project or the Crystallography Open Database and relaxing it with the learned potential PET-OMat"}, "ground_state": {"method": "r²SCAN", "program": "our DFT code", "energy_above_hull_meV_per_atom": 10, "magnetic_order": "none"}, "run_times": {"this_property": ["Our DFT code, r²SCAN single point with Bader charges (9 atoms, 288 k-points): 12 s on 4 vCPUs (Intel Xeon)."]}}